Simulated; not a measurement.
{"formula": "GaSb", "space_group": "F-43m", "property": "sound speeds, the Debye temperature, and rough estimates of the thermal conductivity", "method": {"name": "Christoffel's equation for sound, starting from the crystal as relaxed in PBE", "program": "dft", "run_in": "PBE", "by_quantity": ["Debye temperature, longitudinal speed of sound, transverse speed of sound: PBE, from the elastic constants"], "in_general": "The elastic constants, from strained cells in the ground state's own method, give the speeds and the Debye temperature. Cahill's model gives the conductivity of a glass, and Slack's formula a rough one for the crystal, with no scattering calculated and the anharmonicity guessed from Poisson's ratio. In our test on 51 measured crystals, with r²SCAN's elastic constants, Slack's was typically off by a factor of 2.6, either way. The ground state's own program gives the stresses. Our own scripts fit the elastic constants to them, and apply the published formulas."}, "structure": {"cell": {"a": 6.213}, "sites": [["Ga", "4a", 0, 0, 0], ["Sb", "4c", 0.25, 0.25, 0.25]], "relaxed_in": "PBE", "starting_structure": "a calculated one from the Materials Project"}, "values": {"longitudinal_sound_speed_of_a_polycrystal_in_km/s": 3.97, "shear_sound_speed_of_a_polycrystal_in_km/s": 2.35, "Debye_mean_of_the_sound_speeds_in_km/s": 2.59, "highest_sound_speed_in_any_direction_in_km/s": 4.21, "lowest_sound_speed_in_any_direction_in_km/s": 1.98, "acoustic_impedance_of_a_polycrystal_in_MRayl": 21.1, "Debye_temperature_from_the_elastic_constants_in_K": 248, "least_lattice_thermal_conductivity_at_300_K_by_Cahill's_model_in_W/(m_K)": 0.48, "lattice_thermal_conductivity_at_300_K_by_Slack's_formula_in_W/(m_K)": null}, "notes_on_the_results": {"notes": ["Sound, from the elastic constants by the DFT code's PBE: in a polycrystal 3.97 km/s lengthwise and 2.35 in shear, from a bulk modulus of 44.7 GPa, a shear modulus of 29.3 GPa and a density of 5.30 g/cm³. Its acoustic impedance is 21.1 MRayl.", "The three waves' speeds in km/s are 3.69, 2.64 and 2.64 along a. Over all directions they range from 1.98 to 4.21.", "Debye temperature: 248 K, from a mean speed of 2.59 km/s, which is over the single crystal's directions and weights the slowest waves most.", "Cahill's model gives 0.48 W/(m K) at 300 K for the conductivity that its lattice would have as a glass, which is roughly the least that it could have.", "In PBE it is a metal, whose electrons carry and scatter heat, so Slack's estimate is left out."]}, "run_times": {"this_calculation": ["PBE relaxation in a fixed cell for the elastic constants, 2 runs (2 atoms, 19×19×19 k-mesh, 3 steps): 16 to 37 s each on 16 vCPUs (Intel Xeon)."]}}